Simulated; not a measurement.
{"formula": "CeRhC2", "space_group": "P4_3", "property": "relaxed structure and formation energy", "method": {"name": "r²SCAN", "program": "dft", "known_error": "On alloys and other crystals with few anions or none in our tests, it missed measured formation enthalpies by 0.05 eV per atom and volumes by 1.5% on average."}, "notes": ["A learned potential took the relaxation's first steps, and DFT finished it. No distortion of lower symmetry was looked for, except any that an order of spins or orbitals brings, so the crystal may be unstable against one.", "The hull is built from a list of measured and predicted phases of these elements, in the same method. Most of those were relaxed by a learned potential and then loosely by DFT, which in a few left the potential's cell as it was.", "In our tests the cohesive energies of 22 transition metals missed by 0.4 eV per atom on average, and a compound carries its elements' errors in proportion.", "A label such as C1 counts that element's sites, in the structure's order.", "The formation energy is relative to fcc Ce, fcc Rh and graphite.", "r²SCAN leaves the 4f electron of trivalent Ce at the Fermi level, which can make an insulator a metal. A partly filled 4f shell has several states in r²SCAN, and a calculation can end in one that is up to 0.1 eV per atom above the lowest.", "r²SCAN can give a metal moments that are too large, or that the real one lacks, and can choose the wrong order.", "The moment on Ce is the spin alone, without the orbital moment, which opposes the spin and is usually larger."], "caution": "Some of these results are doubtful; see the notes after them.", "values": {"formation_energy_eV_per_atom": -0.417, "energy_above_hull_meV_per_atom": 0, "cohesive_energy_eV_per_atom": 6.58, "band_gap_eV": 0.0, "states_at_fermi_level_per_eV_per_atom": 0.25, "unenhanced_sommerfeld_coefficient_mJ_per_K2_per_mol_of_atoms": 0.6, "density_g_per_cm3": 7.54, "volume_Å3_per_atom": 14.71, "magnetic_order": "ferromagnetic", "kind_of_order_is_decided_in_this_method": false, "net_moment_μB_per_formula_unit": 0.99, "dimensions_of_bonding": 3, "is_polar": true, "nearest_neighbours_Å": {"C–C": 1.35, "Rh–C": 2.05, "Ce–C": 2.77}, "neighbours": {"Ce": "8 C at 2.77 to 2.91 Å and 6 Rh at 3.08 to 3.20 Å", "Rh": "4 C at 2.05 to 2.13 Å and 6 Ce at 3.08 to 3.20 Å", "C1": "1 C at 1.35 Å, 2 Rh at 2.06 and 2.09 Å and 4 Ce at 2.82 to 2.90 Å", "C2": "1 C at 1.35 Å, 2 Rh at 2.05 and 2.13 Å and 4 Ce at 2.77 to 2.91 Å"}, "shortest_distances_of_other_pairs_Å": {"Ce–Ce": 3.92, "Rh–Rh": 3.92}, "lowest_mixture_of_other_formulas": [{"formula": "CeRh2", "space_group": "I4/mmm", "share_of_atoms": 0.375, "formation_energy_eV_per_atom": -0.77, "structure_is_from": "our own calculations"}, {"formula": "Ce2C3", "space_group": "I-43d", "share_of_atoms": 0.312, "formation_energy_eV_per_atom": -0.37, "structure_is_from": "the Materials Project"}, {"formula": "C", "share_of_atoms": 0.312}], "energy_above_that_mixture_meV_per_atom": -12}, "measured": ["Measured at an unlisted temperature: a = 3.925 Å and c = 15.260 Å (Hoffmann et al., Chemistry of Materials 1, 580, 1989; COD 4002638). The relaxed volume is 0.1% larger. In the measured cell, the relaxed fractional coordinates put every atom within 0.06 Å of its measured place.", "The measured magnetic order is antiferromagnetic, incommensurate, with k = (1/2, 1/2, 0.228), at 0.3 K, by neutron diffraction, on a powder (Liu et al., arXiv:2310.09904, 2023).", "The measured ordered moment of its Ce atoms is 0.682 μB, a root mean square over the incommensurate structure, at 0.3 K, by neutron diffraction, on a powder (Liu et al., arXiv:2310.09904, 2023). In Ce the orbital moment opposes the spin and is often the larger, so the measured moment can't be compared with a calculated spin, and any nearness of the two is chance.", "The measured Néel temperature is about 1.8 K, by heat capacity, on a polycrystal (Liu et al., arXiv:2310.09904, 2023).", "The measured effective moment of the f ion is 2.6 μB, fitted from 200 to 350 K, from the magnetic susceptibility, on a polycrystal (Liu et al., arXiv:2310.09904, 2023).", "A real order can be non-collinear, or repeat over a longer distance than any of the few arrangements that are calculated.", "An ordered moment that is measured by neutrons includes the orbital part, and in an antiferromagnet is lowered by zero-point fluctuations of the spins, while a calculated one is the spin within a sphere.", "Measured: volume 14.69 Å³/atom (diffraction)."], "structure": {"cell": {"a": 3.921, "c": 15.307}, "sites": [["Ce", "4a", 0.1386, 0.1405, 0], ["Rh", "4a", 0.3469, 0.361, 0.4065], ["C", "4a", 0.1485, 0.6456, 0.8618], ["C", "4a", 0.3428, 0.3518, 0.5405]], "relaxed_in": "r²SCAN", "before_relaxation": {"source": "a measured one from the Crystallography Open Database", "space_group": "P4_3", "cell": {"a": 3.925, "c": 15.26}, "sites": [["Ce", "4a", 0.1483, 0.1515, 0], ["Rh", "4a", 0.3467, 0.352, 0.406], ["C", "4a", 0.147, 0.65, 0.863], ["C", "4a", 0.335, 0.355, 0.5395]]}}, "notes_on_the_results": {"notes": ["The states at the Fermi level are averaged over about 0.1 eV. Its bands overlap so little that this average may be what gives it most of them, so they and the Sommerfeld coefficient are only rough.", "Another state ties with parallel spins, which are shown by convention.", "Through its 8 C, Ce shares faces with 4 Ce, edges with 2 Ce and 8 Rh, and corners with 8 Ce. Through its 4 C, Rh shares edges with 8 Ce, and corners with 4 Rh (Rh–C–Rh 142 to 145°).", "Another structure of this formula, one built by analogy with a form of CeCoC₂, in space group Cc, is level with the crystal, and has nearly the same volume.", "The relaxed crystal is itself among the listed phases, one from the Materials Project, and the Materials Project or the COD lists a sample in its space group.", "The magnetic order is undecided, since the lowest states are too close to rank with confidence.", "Any gap is under 0.05 eV, as the valence and conduction bands touch or nearly do."]}, "run_times": {"relaxation_and_ground_state": ["r²SCAN single point, 2 runs (16 atoms): 81 s (196 k-points, light settings) and 5.1 min (36 k-points, spin-polarised) on 4 vCPUs (AMD EPYC).", "r²SCAN single point, 13 runs (spin-polarised): from 4.6 min (32 atoms, 100 k-points, light settings) to 20 min (32 atoms, 128 k-points, light settings) on 16 vCPUs (AMD EPYC), summing to 2.3 h.", "r²SCAN single point (32 atoms, 196 k-points, spin-polarised): 13 min on 32 vCPUs (AMD EPYC).", "r²SCAN relaxation, with its SCF unconverged (16 atoms, 196 k-points, spin-polarised): 3.6 min on 16 vCPUs (AMD EPYC).", "r²SCAN relaxation (16 atoms, 196 k-points, spin-polarised, 7 steps): 17 min on 16 vCPUs (AMD EPYC).", "r²SCAN single point, with its SCF unconverged (32 atoms, 196 k-points, spin-polarised): 15 min on 16 vCPUs (AMD EPYC).", "r²SCAN single point with band energies, 4 runs (16 atoms, 392 k-points, spin-polarised): from 17 min (bands at 15 k-points) to 22 min (bands at 13 k-points) on 16 vCPUs (AMD EPYC), summing to 76 min.", "Together these used 75 vCPU-hours."]}}